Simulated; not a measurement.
{"formula": "LuCo3B2", "space_group": "P6/mmm", "property": "relaxed structure and ground state", "method": {"name": "PBE+D3", "program": "dft", "in_general": "The crystal is relaxed with density functional theory in a plane-wave PAW code, using PBE+D3, with spin. That is PBE, a GGA functional, with the D3(BJ) correction for dispersion forces. DFT starts from a learned potential's guess (PET-MAD or PET-OMat) where that lies near the starting structure, and from the starting structure too where the guess goes far. A few collinear magnetic orders are tried wherever a moment survives, and the relaxation keeps the starting symmetry unless such an order lowers it. All this is at 0 K, for perfectly ordered crystals, without zero-point energy, spin–orbit coupling or a Hubbard U."}, "structure": {"cell": {"a": 4.908, "c": 2.978}, "sites": [["Lu", "1a", 0, 0, 0], ["Co", "3g", 0.5, 0, 0.5], ["B", "2c", "1/3", "2/3", 0]], "relaxed_in": "PBE+D3", "starting_structure": "a measured one from the Crystallography Open Database", "before_relaxation": {"space_group": "P6/mmm", "cell": {"a": 4.959, "c": 3.035}, "sites": [["Lu", "1a", 0, 0, 0], ["Co", "3g", 0.5, 0, 0.5], ["B", "2c", "1/3", "2/3", 0]]}}, "values": {"volume_Å3_per_atom": 10.35, "density_g_per_cm3": 9.98, "formation_energy_eV_per_atom": -0.57, "band_gap_eV": 0.0, "magnetic_order": "none"}, "measured": ["Measured at an unlisted temperature: a = 4.959 Å and c = 3.035 Å (Dopovidi Akademii Nauk Ukrains'koi RSR, Seriya A: Fiziko-Tekhnichni ta Matematichni Nauki, page 939, 1969; COD 1510620). The relaxed volume is 3.9% smaller."], "notes_on_the_results": {"notes": ["Relaxed LuCo₃B₂: space group P6/mmm, 6 atoms in the primitive cell, 10.35 Å³ per atom, 9.98 g/cm³", "Neighbours: Lu has 6 B at 2.83 Å, 12 Co at 2.87 Å and 2 Lu at 2.98 Å. Co has 4 B at 2.06 Å, 4 Co at 2.45 Å and 4 Lu at 2.87 Å. B has 6 Co at 2.06 Å and 3 Lu at 2.83 Å [BCo₆Lu₃ tricapped trigonal prism].", "Formation energy: −0.570 eV per atom, from hcp Lu (space group P6_3/mmc), ferromagnetic hcp Co (space group P6_3/mmc) and α-rhombohedral B (space group R-3m).", "Magnetism: no moments. No lower state came from starting with parallel or opposed spins.", "Band gap (PBE+D3): none, so it is a metal. The density of states at the Fermi level, averaged over about 0.1 eV, is 0.49 per eV per atom."]}, "run_times": {"this_calculation": ["PBE+D3 single point, 12 runs: from 3 s (6 atoms, 576 k-points, light settings) to 30 s (12 atoms, 288 k-points, spin-polarised, light settings) on 4 vCPUs, summing to 1.8 min.", "PBE+D3 relaxation, 2 runs (6 atoms): 6 s (768 k-points, 6 steps) and 9 s (1,700 k-points, 5 steps) on 4 vCPUs (AMD EPYC).", "PBE+D3 single point with band energies (6 atoms, 832 k-points, bands at 296 k-points): 7 s on 4 vCPUs (AMD EPYC).", "s-dftd3, D3 dispersion energies at several volumes (6 atoms): 1 s on 4 vCPUs (Intel Xeon).", "Together these used 8.6 vCPU-minutes."]}}